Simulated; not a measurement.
{"material": "amorphous Si₅₁Al₄₉ oxynitride with 6% N", "family": "silicate glasses and oxynitrides", "design": {"base": "Si", "second": "Al", "second_percent": 49, "third": null, "third_percent": 0, "fourth": null, "fourth_percent": 0, "nitrogen": 6}, "nominal_atomic_percent": {"Al": 18.12, "N": 3.78, "O": 59.24, "Si": 18.86}, "method": "One cell of this glass, which learned potentials quenched from the melt and DFT then relaxed. One cell's values scatter about the glass's. Springs kept the hot anions from pairing. So fast a quench leaves more disorder than a real glass has, and the composition may really crystallise or unmix. VASP then calculated the cells in r²SCAN+rVV10 at one k-point, without spin. A cell counts as relaxed if no force is over 0.15 eV/Å. A learned potential proposes how the ions follow a strain or a field, and directions in which it slides are pinned. That can leave one cell's modulus a fifth too high. The moduli are Voigt's averages, an upper bound. Neighbours are counted within 1.32 times the cation's usual distance to its three nearest anions, and their means are over the cations. The mean bond length averages each kind of bond's median. The formation energy is from the elements' crystals and molecules, whose runs had their own cutoff and k-meshes, with no correction. The electrons' responses are plain r²SCAN's. The spectrum is of independent electrons on a finer mesh, with the empty bands raised by HSE06's shift. Tauc's line is fitted where α is 30,000 to 200,000 per cm, and no gap is given where it ends well below the cells' lowest transitions. The index is at 633 nm, from ε∞ in a finite field, with that spectrum's dispersion.", "check_against_measurements": {"summary": "Against measurements on dense films and bulk glasses of oxides and oxynitrides, this method's mean error, and its root-mean-square error in a change, were: density 1% low and 5% (45 cases); Young's modulus 18% low and 21% (29 cases); index 1% high and 3% (34 cases); dielectric constant κ 3% low and 37% (76 cases); Tauc gap 13% low and 23% (31 cases, and 1 with no value). Over amorphous materials of all sorts, they were 1% high and 2% for 50 bond lengths, and 1% high and 13% for 53 coordination numbers. No formation energy or thermal conductivity was compared.", "properties": {"density": {"bar": "met", "least_change_taken_as_resolved": "12%"}, "Young's modulus": {"bar": "missed, with an error in a change of 21% (23% among films), against a bar of 11% and 64% for predicting no change", "least_change_taken_as_resolved": "26%"}, "refractive index": {"bar": "missed, with an error in a change of 4.1% among films, against a bar of 3.5% and 19% for predicting no change", "least_change_taken_as_resolved": "7%"}, "dielectric constant κ": {"bar": "missed, with an error in a change of 37% (45% among films), against a bar of 15% and 90% for predicting no change", "least_change_taken_as_resolved": "45%"}, "Tauc gap": {"bar": "missed, with an error in a change of 23%, against a bar of 9% and 39% for predicting no change", "least_change_taken_as_resolved": "26%"}, "mean bond length": {"bar": "missed, with an error in a change of 2.7% among films, against a bar of 2% and 22% for predicting no change", "least_change_taken_as_resolved": "4%"}, "mean coordination number": {"bar": "missed, with an error in a change of 13% (15% among films), against a bar of 10% and 69% for predicting no change", "least_change_taken_as_resolved": "17%"}}}, "atoms_in_the_cell": {"Al": 19, "N": 3, "O": 62, "Si": 19}, "density_g_per_cm3": 2.508, "youngs_modulus_gpa": 95.998, "mean_coordination": 4.026, "mean_bond_length_angstrom": 1.705, "formation_energy_ev_per_atom": -2.924, "static_dielectric_constant": 5.305, "refractive_index": 1.553, "tauc_gap_ev": 5.873, "bulk_modulus_gpa": 65.356, "shear_modulus_gpa": 38.24, "electronic_dielectric_constant": 2.38, "hse06_gap_between_levels_at_gamma_ev": 5.362, "failures": [], "structure_from_the_learned_potential": {"cubic_cell_side_angstrom": 11.109, "positions_angstrom": {"Al": [[2.147, 2.275, 2.039], [0.703, 4.802, 0.619], [1.1, 9.106, 4.845], [7.774, 5.112, 10.495], [3.186, 2.852, 7.537], [3.429, 0.52, 8.835], [8.561, 5.326, 4.748], [3.892, 4.696, 4.995], [6.849, 6.014, 6.668], [3.664, 9.999, 6.329], [5.663, 1.137, 2.145], [10.952, 6.822, 3.134], [0.752, 1.028, 9.54], [0.94, 1.221, 4.166], [7.331, 8.028, 10.249], [3.863, 1.513, 4.839], [3.307, 5.03, 1.797], [2.934, 6.956, 3.42], [4.548, 8.792, 9.056]], "N": [[5.165, 0.636, 3.811], [6.331, 10.88, 1.031], [8.727, 5.138, 8.958]], "O": [[7.987, 1.997, 4.463], [10.971, 1.222, 11.049], [2.223, 1.784, 8.658], [1.181, 6.375, 5.955], [4.643, 1.957, 8.302], [9.919, 3.115, 7.431], [5.03, 9.52, 5.444], [4.258, 11.053, 10.432], [2.344, 6.92, 8.213], [6.682, 2.731, 2.361], [4.958, 4.745, 1.491], [7.401, 10.601, 5.015], [1.393, 5.418, 10.251], [4.862, 2.17, 0.952], [9.069, 1.952, 1.966], [3.691, 6.154, 5.957], [7.6, 8.41, 0.929], [10.117, 6.172, 4.786], [10.963, 0.799, 8.123], [7.388, 2.929, 8.291], [2.914, 5.169, 3.547], [7.759, 7.223, 7.463], [10.544, 3.646, 0.588], [2.554, 2.001, 3.731], [8.122, 4.675, 6.358], [2.585, 0.927, 1.123], [7.126, 6.507, 4.964], [9.054, 0.807, 6.518], [2.482, 4.347, 7.977], [5.484, 4.814, 4.283], [0.43, 1.923, 2.471], [4.009, 5.498, 9.705], [6.466, 6.441, 10.059], [3.52, 8.139, 10.26], [1.368, 7.775, 3.653], [2.484, 8.627, 6.072], [8.915, 7.852, 9.622], [1.929, 10.82, 9.958], [6.572, 0.76, 9.406], [10.321, 6.723, 7.543], [1.182, 10.646, 4.198], [3.936, 10.098, 8.08], [6.466, 1.245, 6.627], [6.427, 9.295, 3.208], [3.221, 0.552, 6.146], [8.633, 4.264, 3.405], [8.597, 6.011, 0.6], [3.058, 6.83, 1.556], [0.519, 5.825, 1.969], [4.641, 7.258, 3.692], [5.119, 8.382, 1.145], [6.906, 6.476, 2.509], [9.433, 7.522, 2.653], [6.85, 3.76, 11.015], [6.141, 9.357, 9.869], [2.198, 3.82, 1.214], [10.788, 8.548, 5.649], [0.199, 1.861, 5.586], [5.064, 7.479, 8.115], [2.755, 9.465, 1.155], [5.804, 5.112, 7.732], [3.764, 3.114, 5.818]], "Si": [[10.394, 1.632, 6.894], [8.586, 3.927, 7.803], [2.511, 6.995, 6.617], [5.927, 10.313, 4.396], [8.188, 2.768, 3.063], [6.342, 9.295, 1.637], [6.285, 1.778, 8.146], [8.969, 6.763, 8.427], [7.744, 0.91, 5.64], [5.929, 6.301, 3.791], [5.933, 10.91, 10.513], [5.285, 6.083, 8.904], [8.234, 7.016, 1.758], [10.488, 2.161, 1.168], [10.809, 7.008, 6.057], [5.812, 3.473, 1.069], [2.465, 5.511, 9.081], [2.773, 10.786, 0.233], [3.594, 8.129, 0.725]]}}, "structure_relaxed_by_dft": {"cubic_cell_side_angstrom": 11.126, "positions_angstrom": {"Al": [[2.158, 2.28, 2.039], [0.706, 4.811, 0.626], [1.106, 9.124, 4.843], [7.78, 5.123, 10.507], [3.197, 2.854, 7.554], [3.439, 0.52, 8.852], [8.573, 5.328, 4.76], [3.897, 4.703, 5.013], [6.862, 6.015, 6.688], [3.661, 10.012, 6.345], [5.671, 1.136, 2.149], [10.971, 6.834, 3.141], [0.761, 1.019, 9.548], [0.946, 1.227, 4.162], [7.344, 8.047, 10.266], [3.868, 1.516, 4.849], [3.317, 5.042, 1.799], [2.944, 6.965, 3.43], [4.557, 8.812, 9.068]], "N": [[5.163, 0.628, 3.814], [6.353, 10.897, 1.033], [8.746, 5.15, 8.973]], "O": [[7.994, 1.977, 4.455], [10.985, 1.228, 11.052], [2.233, 1.788, 8.678], [1.172, 6.388, 5.963], [4.654, 1.962, 8.314], [9.942, 3.116, 7.445], [5.029, 9.534, 5.46], [4.27, 11.072, 10.45], [2.333, 6.928, 8.229], [6.699, 2.734, 2.354], [4.969, 4.752, 1.496], [7.404, 10.607, 5.044], [1.399, 5.425, 10.276], [4.868, 2.173, 0.958], [9.088, 1.952, 1.968], [3.683, 6.165, 5.965], [7.603, 8.415, 0.931], [10.124, 6.188, 4.781], [10.998, 0.794, 8.122], [7.406, 2.939, 8.308], [2.934, 5.179, 3.551], [7.757, 7.231, 7.486], [10.567, 3.651, 0.604], [2.564, 1.999, 3.731], [8.145, 4.685, 6.375], [2.579, 0.94, 1.104], [7.135, 6.503, 4.983], [9.069, 0.818, 6.526], [2.494, 4.35, 7.993], [5.488, 4.824, 4.292], [0.438, 1.918, 2.469], [4.011, 5.514, 9.726], [6.476, 6.458, 10.074], [3.536, 8.163, 10.279], [1.377, 7.784, 3.655], [2.479, 8.643, 6.086], [8.926, 7.862, 9.643], [1.943, 10.834, 9.965], [6.58, 0.762, 9.419], [10.321, 6.745, 7.538], [1.181, 10.666, 4.193], [3.949, 10.118, 8.093], [6.48, 1.259, 6.638], [6.44, 9.315, 3.217], [3.221, 0.548, 6.148], [8.644, 4.262, 3.419], [8.592, 6.008, 0.61], [3.072, 6.843, 1.561], [0.523, 5.838, 1.974], [4.647, 7.277, 3.706], [5.124, 8.402, 1.159], [6.925, 6.496, 2.531], [9.459, 7.543, 2.643], [6.858, 3.769, 11.025], [6.149, 9.37, 9.887], [2.205, 3.831, 1.225], [10.806, 8.564, 5.636], [0.196, 1.862, 5.581], [5.06, 7.493, 8.13], [2.767, 9.488, 1.161], [5.809, 5.12, 7.749], [3.77, 3.116, 5.83]], "Si": [[10.417, 1.635, 6.899], [8.611, 3.934, 7.821], [2.504, 7.008, 6.631], [5.929, 10.326, 4.409], [8.201, 2.765, 3.066], [6.353, 9.311, 1.646], [6.3, 1.789, 8.16], [8.981, 6.778, 8.442], [7.755, 0.906, 5.651], [5.937, 6.317, 3.807], [5.949, 10.926, 10.532], [5.289, 6.098, 8.921], [8.247, 7.029, 1.762], [10.51, 2.158, 1.167], [10.815, 7.025, 6.056], [5.823, 3.479, 1.068], [2.467, 5.517, 9.097], [2.781, 10.805, 0.23], [3.601, 8.146, 0.728]]}}, "run_times": ["melt and quench on the learned potential PET-MAD-S 1.6 (with VASP's single points, to correct its pressure), 6 runs (100 to 103 atoms): 3,030 to 8,190 s each on 4 vCPUs (AMD EPYC, Intel Xeon).", "r²SCAN+rVV10 relaxation in VASP, 6 runs (100 to 103 atoms): 224 to 341 s each on 16 vCPUs (AMD EPYC, Intel Xeon).", "r²SCAN response to a field in VASP, 4 runs (100 to 103 atoms): 756 to 1,686 s each on 16 vCPUs (AMD EPYC, Intel Xeon).", "r²SCAN+rVV10 force constants in VASP, 4 runs (100 to 103 atoms): 463 to 597 s each on 16 vCPUs (AMD EPYC, Intel Xeon).", "r²SCAN+rVV10 elastic constants in VASP, 6 runs (100 to 103 atoms): 526 to 1,036 s each on 16 vCPUs (AMD EPYC, Intel Xeon).", "HSE06 levels in VASP, 4 runs (100 to 103 atoms): 112 to 149 s each on 16 vCPUs (AMD EPYC, Intel Xeon).", "r²SCAN optical spectrum in VASP, 4 runs (100 to 103 atoms): 409 to 705 s each on 16 vCPUs (AMD EPYC, Intel Xeon).", "r²SCAN response to a field in VASP (again, by damped steps, as the Born charges had missed their sum rule) (100 atoms): 1,540 s on 16 vCPUs (Intel Xeon)."]}